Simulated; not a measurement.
{"formula": "Fr2TlSbI6", "space_group": "Fm-3m", "property": "effective masses", "method": {"name": "r²SCAN+rVV10 without spin–orbit coupling or phonons, as the bare bands' conductivity masses, averaged over each edge's carriers at 300 K", "program": "The DFT code and BoltzTraP2 26.3.1", "known_error": "In our tests on two lead chalcogenides, of whose gaps spin–orbit coupling takes much, masses without it were about four times the measured ones or more."}, "notes": ["The distance to the next band is the least at one k-point, among the states within 0.1 eV of the edge.", "The remaining notes are on the crystal's structure and ground state.", "Nearly all the compounds of Fr from which the hull is built are copies of like elements' compounds, so a missing competing phase is likelier than usual.", "The ground state's two gaps alone don't show whether spin–orbit coupling has inverted the bands.", "Without spin–orbit coupling, the gap in r²SCAN+rVV10 of a halide of Tl or Pb is typically about 10% too narrow.", "With spin–orbit coupling a gap in r²SCAN+rVV10 is usually too narrow, unless the bands are inverted, so it needn't be nearer the real one than the gap without."], "caution": "Some of these results are doubtful; see the notes after them.", "structure": {"cell": {"a": 12.441}, "sites": [["Fr", "8c", 0.25, 0.25, 0.25], ["Tl", "4a", 0, 0, 0], ["Sb", "4b", 0.5, 0.5, 0.5], ["I", "24e", 0.2592, 0, 0]], "relaxed_in": "r²SCAN+rVV10", "starting_structure": "a guess, made by putting other elements into another crystal's structure, with its cell estimated from like compounds, by learned potentials and a fit to DFT's volumes"}, "values": {"electron_mass_mₑ": 0.22, "electron_density_of_states_mass_mₑ": 0.83, "effective_density_of_conduction_states_at_300_K_per_cm3": 1.9e+19, "conduction_bottom_at": "Γ", "distance_to_the_next_conduction_band_eV": 0.0, "hole_mass_mₑ": 0.089, "hole_density_of_states_mass_mₑ": 0.081, "effective_density_of_valence_states_at_300_K_per_cm3": 5.8e+17, "valence_top_at": "Γ", "distance_to_the_next_valence_band_eV": 1.56}, "ground_state": {"method": "r²SCAN+rVV10", "program": "dft", "energy_above_hull_meV_per_atom": 36, "magnetic_order": "none"}, "notes_on_the_results": {"notes": ["Spin–orbit coupling, which is left out, takes much of HSE06's gap, so the real masses may be far from these, and even several times lighter.", "Three bands meet at the conduction bottom, to within 5 meV.", "Spin–orbit coupling may invert these bands, which would make these masses false."]}, "run_times": {"this_property": ["r²SCAN+rVV10 single point with band energies (10 atoms, 4×4×4 k-mesh, bands at 10 k-points): 43 s on 4 vCPUs (Intel Xeon).", "r²SCAN+rVV10 single point with band energies, 5 runs (10 atoms, 4×4×4 k-mesh): from 36 s (bands at 56 k-points) to 2.0 min (bands at 320 k-points) on 16 vCPUs (Intel Xeon), summing to 6.6 min.", "BoltzTraP2, band interpolation and Boltzmann transport (10 atoms, 4 bands, 427 irreducible k-points): 8 s on 4 vCPUs (AMD EPYC).", "Together these used 1.8 vCPU-hours."]}}